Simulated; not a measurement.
{"formula": "CuIn2PS2", "space_group": "I-4m2", "property": "electric field gradients and quadrupole couplings", "method": {"name": "r²SCAN", "program": "dft", "known_error": "In our tests on 74 crystals, 83 quadrupole couplings of various elements lay typically 10% from the measured ones, and within 25% four times in five, though small ones can be far off."}, "notes": ["The gradients are for atoms at rest. Vzz is the tensor's principal value of largest size. A coupling is the size of eQVzz/h, for the isotope's tabulated quadrupole moment Q (Stone, IAEA, INDC(NDS)-0833, 2021).", "Spin–orbit coupling is left out, which can move the gradients at and beside In. In our tests it moved some heavy elements' by next to nothing, and Bi's in Bi₂Se₃ by over half.", "The remaining notes are on the crystal's structure and ground state.", "r²SCAN puts Cu's and Ag's filled d levels too high, so such a compound's gap is typically 0.6 to 1.1 eV too narrow, and can close."], "caution": "Some of these results are doubtful; see the notes after them.", "structure": {"cell": {"a": 4.04, "c": 16.703}, "sites": [["Cu", "2a", 0, 0, 0], ["In", "4e", 0, 0, 0.3409], ["P", "2c", 0, 0.5, 0.25], ["S", "4f", 0, 0.5, 0.5699]], "relaxed_in": "r²SCAN", "starting_structure": "a calculated one, made by putting other elements into a structure from the Materials Project or the Crystallography Open Database and relaxing it with the learned potential PET-OMat"}, "values": {"sites": {"Cu": {"Vzz_1e21_V_per_m2": 0.53, "asymmetry": 0.0, "Vzz_axis": "along c", "isotope": "63Cu", "quadrupole_coupling_size_MHz": 2.81, "highest_NQR_line_MHz": 1.41}, "In": {"Vzz_1e21_V_per_m2": -3.97, "asymmetry": 1.0, "isotope": "115In", "quadrupole_coupling_size_MHz": 74.0, "highest_NQR_line_MHz": 11.3}, "P": {"Vzz_1e21_V_per_m2": 1.3, "asymmetry": 0.0}, "S": {"Vzz_1e21_V_per_m2": -6.02, "asymmetry": 0.96, "isotope": "33S", "quadrupole_coupling_size_MHz": 10.1, "highest_NQR_line_MHz": 5.78}}}, "ground_state": {"method": "r²SCAN", "program": "dft", "energy_above_hull_meV_per_atom": 16, "magnetic_order": "none"}, "notes_on_the_results": {"notes": ["By Löwdin's projections, Cu's d orbitals hold 9.82 electrons, and dxy + dx²−y² − (dxz + dyz)/2 − dz² is −0.03, with z along the axis of Vzz. These counts move charge from anions to cations, so they compare only between sites with like neighbours, and to about 0.03 electron. A positive imbalance makes Vzz more positive, but uneven p orbitals, which aren't counted, often outweigh it.", "Where the asymmetry is near 1, Vzz's sign and axis say little."]}, "run_times": {"this_property": ["r²SCAN single point with electric field gradients (6 atoms, 400 k-points): 13 s on 4 vCPUs (Intel Xeon).", "r²SCAN single point (6 atoms, 400 k-points): 18 s on 4 vCPUs (Intel Xeon).", "Together these used 2.1 vCPU-minutes."]}}